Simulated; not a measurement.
{"formula": "K2Pd2NpSe4", "space_group": "C2/m", "property": "relaxed structure and formation energy", "method": {"name": "r²SCAN+rVV10", "program": "dft", "known_error": "On compounds of Pa to Cm in our tests, with or without rVV10, it missed over 50 measured formation enthalpies by 0.07 to 0.08 eV per atom and 147 volumes by 2.2% on average."}, "notes": ["A learned potential took the relaxation's first steps, and DFT finished it. No distortion of lower symmetry was looked for, except any that an order of spins or orbitals brings, so the crystal may be unstable against one.", "The values with spin–orbit coupling rest on a further run, with no atom moved and the spins started along c. All the others leave it out. With Pa to Cm we haven't tested the coupling's effect on the formation energy against measurement, and it can differ much between functionals and between programs.", "The hull is built from a list of measured and predicted phases of these elements, in the same method. Most of those were relaxed by a learned potential and then loosely by DFT, which in a few left the potential's cell as it was.", "In our tests the cohesive energies of 22 transition metals missed by 0.4 eV per atom on average, and a compound carries its elements' errors in proportion.", "In our tests the cohesive energies of Th to Cm missed by up to 1 eV per atom.", "The states at the Fermi level are averaged over about 0.1 eV.", "A label such as Se1 counts that element's sites, in the structure's order.", "The formation energy is relative to bcc K, fcc Pd (ferromagnetic in r²SCAN+rVV10, unlike the real metal; the moments lower that metal by about 10 meV per Pd atom), α-Np and trigonal Se.", "Our list of phases has no other structure of this formula, so none was compared.", "A partly filled 5f shell has several states in r²SCAN, and a calculation can end in one that is up to 0.1 eV per atom above the lowest, with another gap and another ranking of the magnetic orders. In our tests, r²SCAN's volumes for metals with moments on uranium, plutonium or americium ran from 6% too small to 15% too large.", "The moments on neptunium are the spins alone, without the orbital moment, which opposes the spin and is usually as large or larger. The real moments on neptunium, and their order, may be quite different, and in many such metals they vanish.", "Neptunium has no stable isotope, so this crystal is radioactive.", "DFT can miss strong correlation in the 5f bands of neptunium, so the real states at the Fermi level may be quite different.", "r²SCAN+rVV10 can give a metal moments that are too large, or that the real one lacks, and can choose the wrong order."], "caution": "Some of these results are doubtful; see the notes after them.", "values": {"formation_energy_eV_per_atom": -1.131, "energy_above_hull_meV_per_atom": 66, "cohesive_energy_eV_per_atom": 4.07, "band_gap_eV": 0.0, "states_at_fermi_level_per_eV_per_atom": 0.57, "unenhanced_sommerfeld_coefficient_mJ_per_K2_per_mol_of_atoms": 1.34, "density_g_per_cm3": 6.17, "volume_Å3_per_atom": 25.23, "magnetic_order": "ferromagnetic", "kind_of_order_is_decided_in_this_method": false, "net_moment_μB_per_formula_unit": 2.86, "formation_energy_with_spin_orbit_eV_per_atom": -1.123, "band_gap_with_spin_orbit_eV": 0.0, "states_at_fermi_level_with_spin_orbit_per_eV_per_atom": 0.56, "dimensions_of_bonding": 3, "is_polar": false, "nearest_neighbours_Å": {"Pd–Se": 2.49, "Np–Se": 2.84, "K–Se": 3.32}, "neighbours": {"K": "7 Se at 3.32 to 3.45 Å", "Pd": "4 Se (2 at 2.49, 1 at 2.65 and 1 at 2.69 Å) and 2 Pd at 2.78 Å [PdSe₄ tetrahedron, angles 104 to 115°]", "Np": "6 Se (2 at 2.84 and 4 at 2.85 Å) [NpSe₆ octahedron]", "Se1": "3 Pd (2 at 2.49 and 1 at 2.65 Å), 1 Np at 2.84 Å and 3 K (2 at 3.32 and 1 at 3.45 Å)", "Se2": "1 Pd at 2.69 Å, 2 Np at 2.85 Å and 4 K (2 at 3.35 and 2 at 3.43 Å)"}, "shortest_distances_of_other_pairs_Å": {"K–Pd": 3.48, "Pd–Np": 3.5, "K–K": 3.71}, "lowest_mixture_of_other_formulas": [{"formula": "K2Pd3Se4", "space_group": "Fddd", "share_of_atoms": 0.5, "formation_energy_eV_per_atom": -0.787, "structure_is_from": "the Materials Project"}, {"formula": "KNpSe2", "space_group": "R-3m", "share_of_atoms": 0.444, "formation_energy_eV_per_atom": -1.807, "structure_is_from": "Alexandria"}, {"formula": "Pd", "share_of_atoms": 0.056}], "energy_above_that_mixture_meV_per_atom": 66}, "structure": {"cell": {"a": 15.046, "b": 4.114, "c": 7.806, "beta": 109.96}, "sites": [["K", "4i", 0.1311, 0, 0.5711], ["Pd", "4i", 0.3106, 0, -0.0069], ["Np", "2a", 0, 0, 0], ["Se", "4i", 0.198, 0, 0.1906], ["Se", "4i", 0.4857, 0, 0.2416]], "relaxed_in": "r²SCAN+rVV10", "before_relaxation": {"source": "a calculated one from the Alexandria database", "space_group": "C2/m", "cell": {"a": 15.063, "b": 4.144, "c": 7.88, "beta": 109.53}, "sites": [["K", "4i", 0.1338, 0, 0.5757], ["Pd", "4i", 0.3158, 0, 0.0027], ["Np", "2a", 0, 0, 0], ["Se", "4i", 0.1936, 0, 0.1872], ["Se", "4i", 0.4874, 0, 0.2364]]}}, "notes_on_the_results": {"notes": ["Opposed spins lay about as low or lower in the rougher runs, and that order may not have been relaxed in the structure by which parallel spins then gained, so the kind of order isn't decided.", "Through its 4 Se, Pd shares edges with 2 Pd and 2 Np, and corners with 2 Pd (Pd–Se–Pd 112°) and 1 Np. Through its 6 Se, Np shares edges with 4 Pd and 2 Np, and corners with 2 Pd. That count leaves out K."]}, "run_times": {"relaxation_and_ground_state": ["The learned potential PET-OMat, first guess at the structure, which DFT may not use (9 atoms): 16 s on 4 vCPUs (AMD EPYC).", "r²SCAN+rVV10 single point (9 atoms, 48 k-points, spin-polarised): 2.3 min on 4 vCPUs (Intel Xeon).", "r²SCAN+rVV10 single point, 9 runs (spin-polarised): from 51 s (9 atoms, 160 k-points, light settings) to 13 min (18 atoms, 96 k-points, light settings) on 16 vCPUs, summing to 44 min.", "r²SCAN+rVV10 single point, 6 runs (spin-polarised): from 5.3 min (9 atoms, 420 k-points) to 28 min (18 atoms, 240 k-points) on 32 vCPUs, summing to 97 min.", "r²SCAN+rVV10 relaxation, 3 runs (spin-polarised): from 6.5 min (9 atoms, 432 k-points, 4 steps) to 10 min (18 atoms, 96 k-points, 7 steps) on 16 vCPUs (Intel Xeon), summing to 26 min.", "r²SCAN+rVV10 relaxation, 2 runs (18 atoms, 96 k-points, spin-polarised): 21 min (6 steps) and 22 min (5 steps) on 32 vCPUs (Intel Xeon).", "r²SCAN+rVV10 single point, with its SCF unconverged, 4 runs (spin-polarised): from 3.8 min (9 atoms, 420 k-points) to 17 min (18 atoms, 240 k-points) on 16 vCPUs, summing to 44 min.", "r²SCAN+rVV10 relaxation, with its SCF unconverged (18 atoms, 96 k-points, spin-polarised): 8.6 min on 16 vCPUs (Intel Xeon).", "r²SCAN+rVV10 single point with band energies, with its SCF unconverged (9 atoms, 420 k-points, bands at 553 k-points, spin-polarised): 3.6 min on 16 vCPUs (AMD EPYC).", "r²SCAN+rVV10 single point with band energies (9 atoms, 420 k-points, bands at 553 k-points, spin-polarised): 6.2 min on 32 vCPUs (Intel Xeon).", "r²SCAN+rVV10 single point with density of states (9 atoms, 96 k-points, 768-point k-mesh for the density of states, spin-polarised): 2.3 min on 16 vCPUs (Intel Xeon).", "r²SCAN+rVV10+SOC single point with density of states (9 atoms, 96 k-points, 768-point k-mesh for the density of states): 14 min on 16 vCPUs (Intel Xeon).", "Together these used 116 vCPU-hours."]}}